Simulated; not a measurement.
{"formula": "CsLiCl2", "space_group": "C2/c", "property": "phonon spectrum", "method": {"name": "harmonic phonons by finite displacements in r²SCAN+rVV10", "program": "The DFT code for the forces and phonopy 4.13 for the interpolation, with our own scripts for the force constants and sums", "known_error": "In our tests of r²SCAN on insulators without moments, the highest optical frequency at Γ, without any longitudinal shift, was typically 1.3% from the measured one (91 crystals) and the entropy at 298 K 1.2% (62), with nine in ten within about 6 and 4%, but one soft polar mode was 30% too low."}, "notes": ["The force constants are from frozen waves at 6 distinct wavevectors, on a superlattice that is at least 14 Å across.", "The LO–TO splitting is from Born charges and ε∞ found by perturbation theory with r²SCAN.", "The optical frequencies at Γ are without the shift of the longitudinal modes.", "The sums over the modes are given whether or not the crystal survives to each temperature, and leave out anharmonicity and thermal expansion.", "An instability between the calculated wavevectors could be missed, as could a weak one to a uniform strain.", "The Debye temperature is that of a Debye spectrum with the same mean frequency, and can lie far from the usual one, which rests on the sound waves.", "The dispersion's lines are in the reciprocal axes of the conventional cell, and run from Γ up to the wave that doubles the primitive cell. A point with * is interpolated, which is least sure for the lowest branches, and can make a real mode imaginary. At ζ = 0 the longitudinal modes have their shift for that direction.", "Wavevectors q are in the reciprocal axes of the conventional cell. After ≡ comes the shortest equivalent one.", "The remaining notes are on the crystal's structure and ground state.", "The gap of a halide in r²SCAN+rVV10 is typically 25 to 35% too narrow, by our tests."], "values": {"has_imaginary_modes": false, "highest_frequency_cm-1": 437, "optical_frequencies_at_gamma_cm-1": [41, 42, 42, 50, 51, 54, 58, 62, 64, 66, 68, 74, 75, 77, 86, 88, 90, 96, 98, 105, 114, 117, 118, 123, 124, 144, 145, 149, 156, 156, 185, 206, 209, 319, 323, 358, 370, 375, 382, 388, 390, 396, 409, 427, 430], "highest_longitudinal_frequency_at_gamma_cm-1": 437, "frequencies_at_zone_boundary_cm-1": {"q = (1, 0, 0) ≡ (0, 1, 0)": [20, 29, 36, 37, 39, 40, 47, 51, 55, 57, 59, 61, 67, 70, 70, 75, 80, 86, 90, 94, 102, 102, 103, 111, 116, 117, 119, 123, 139, 146, 151, 154, 162, 189, 208, 209, 319, 323, 358, 370, 378, 382, 389, 391, 396, 427, 432, 434], "q = (0, 0, 1/2)": [27, 27, 29, 29, 46, 46, 51, 51, 55, 55, 58, 58, 67, 67, 75, 75, 83, 83, 97, 97, 101, 101, 106, 106, 121, 121, 128, 128, 133, 133, 151, 151, 176, 176, 209, 209, 321, 321, 369, 369, 382, 382, 397, 397, 403, 403, 430, 430], "q = (1/2, 1/2, 0)": [29, 37, 40, 41, 43, 47, 49, 50, 54, 54, 57, 59, 68, 69, 84, 86, 88, 90, 98, 101, 101, 104, 106, 107, 113, 116, 122, 125, 137, 142, 154, 154, 180, 182, 195, 196, 321, 321, 366, 368, 372, 381, 393, 396, 409, 419, 428, 429], "q = (1, 0, 1/2) ≡ (0, 1, 1/2)": [34, 34, 36, 36, 42, 42, 48, 48, 55, 55, 60, 60, 68, 68, 74, 74, 88, 88, 94, 94, 98, 98, 102, 102, 118, 118, 130, 130, 134, 134, 147, 147, 180, 180, 208, 208, 321, 321, 370, 370, 380, 380, 387, 387, 407, 407, 437, 437], "q = (1/2, 1/2, 1/2)": [35, 37, 39, 43, 44, 45, 48, 51, 52, 55, 62, 65, 68, 70, 75, 76, 85, 90, 92, 101, 103, 105, 109, 112, 114, 114, 132, 133, 136, 140, 148, 150, 178, 188, 189, 197, 318, 325, 360, 370, 373, 384, 388, 402, 407, 422, 423, 432]}, "dispersion_cm-1": {"(ζ, 0, 0)": {"ζ = 0": [0, 0, 0, 41, 42, 42, 50, 51, 54, 58, 62, 64, 66, 68, 74, 75, 86, 88, 90, 94, 96, 103, 105, 114, 117, 118, 123, 126, 144, 149, 152, 156, 156, 185, 207, 209, 319, 323, 364, 373, 375, 382, 388, 390, 409, 423, 427, 430], "ζ = 1/2*": [28, 35, 38, 40, 45, 46, 50, 50, 55, 55, 58, 63, 68, 68, 85, 87, 88, 90, 98, 99, 100, 104, 106, 109, 113, 115, 123, 124, 138, 140, 151, 157, 179, 183, 195, 196, 320, 322, 367, 367, 372, 379, 394, 395, 409, 420, 427, 430], "ζ = 1": [20, 29, 36, 37, 39, 40, 47, 51, 55, 57, 59, 61, 67, 70, 70, 75, 80, 86, 90, 94, 102, 102, 103, 111, 116, 117, 119, 123, 139, 146, 151, 154, 162, 189, 208, 209, 319, 323, 358, 370, 378, 382, 389, 391, 396, 427, 432, 434]}, "(0, ζ, 0)": {"ζ = 0": [0, 0, 0, 41, 42, 42, 50, 51, 54, 58, 62, 64, 66, 68, 75, 77, 82, 86, 88, 96, 98, 105, 110, 114, 117, 118, 124, 124, 144, 145, 149, 156, 156, 185, 206, 209, 319, 323, 358, 370, 382, 384, 390, 391, 396, 427, 430, 437], "ζ = 1/2*": [13, 20, 34, 36, 41, 46, 47, 50, 52, 53, 57, 63, 66, 68, 73, 76, 85, 85, 90, 99, 99, 102, 105, 113, 117, 117, 122, 124, 143, 146, 148, 155, 159, 187, 207, 208, 319, 323, 358, 370, 381, 382, 389, 391, 396, 428, 430, 435], "ζ = 1": [20, 29, 36, 37, 39, 40, 47, 51, 55, 57, 59, 61, 67, 70, 70, 75, 80, 86, 90, 94, 102, 102, 103, 111, 116, 117, 119, 123, 139, 146, 151, 154, 162, 189, 208, 209, 319, 323, 358, 370, 378, 382, 389, 391, 396, 427, 432, 434]}, "(0, 0, ζ)": {"ζ = 0": [0, 0, 0, 41, 42, 42, 50, 51, 54, 58, 62, 64, 66, 68, 74, 75, 78, 86, 90, 96, 97, 105, 110, 114, 117, 118, 123, 129, 144, 145, 149, 156, 156, 185, 209, 209, 319, 323, 365, 375, 382, 388, 388, 390, 409, 412, 427, 430], "ζ = 1/4*": [14, 16, 30, 37, 38, 43, 49, 52, 54, 58, 60, 63, 66, 68, 74, 76, 79, 86, 93, 94, 102, 105, 108, 108, 119, 119, 127, 127, 138, 140, 149, 152, 167, 183, 209, 209, 319, 323, 366, 373, 382, 385, 391, 394, 407, 408, 428, 430], "ζ = 1/2": [27, 27, 29, 29, 46, 46, 51, 51, 55, 55, 58, 58, 67, 67, 75, 75, 83, 83, 97, 97, 101, 101, 106, 106, 121, 121, 128, 128, 133, 133, 151, 151, 176, 176, 209, 209, 321, 321, 369, 369, 382, 382, 397, 397, 403, 403, 430, 430]}}, "density_of_states": {"bin_width_cm-1": 25, "percent_of_modes": [1, 14, 15, 13, 13, 8, 4, 4, 3, 0, 0, 0, 4, 0, 5, 7, 4, 4]}, "mean_frequency_cm-1": 168, "mean_frequency_by_element_cm-1": {"Cs": 54, "Li": 357, "Cl": 130}, "debye_temperature_of_the_mean_frequency_K": 322, "widest_gap_cm-1": 109, "branch_groups": [{"branches": 36, "range_cm-1": [0, 209], "kinetic_energy_percent": {"Cl": 63, "Cs": 33}}, {"branches": 2, "range_cm-1": [318, 325], "kinetic_energy_percent": {"Li": 91}}, {"branches": 10, "range_cm-1": [358, 437], "kinetic_energy_percent": {"Li": 90, "Cl": 10}}], "zero_point_energy_meV_per_atom": 31.2, "vibrational_free_energy_meV_per_atom": {"50 K": 30, "100 K": 23, "200 K": -2, "298 K": -37, "600 K": -189, "1000 K": -448}, "vibrational_entropy_J_per_K_mol_atoms": {"50 K": 7.6, "100 K": 17.1, "200 K": 30.3, "298 K": 39.2, "600 K": 55.8, "1000 K": 68.4}, "isochoric_heat_capacity_J_per_K_mol_atoms": {"50 K": 10.8, "100 K": 16.5, "200 K": 21.3, "298 K": 23.0, "600 K": 24.4, "1000 K": 24.7}, "isochoric_specific_heat_at_298_K_J_per_g_K": 0.437, "mean_on_site_force_constant_N_per_m": {"Cs": 27, "Li": 55, "Cl": 46}, "rms_displacement_along_one_axis_at_298_K_Å": {"Cs": 0.17, "Li": 0.162, "Cl": 0.17}, "rms_displacement_along_one_axis_at_0_K_Å": {"Cs": 0.052, "Li": 0.091, "Cl": 0.069}, "rms_displacement_by_axis_at_298_K_Å": {"Cs": {"a": 0.177, "b": 0.176, "c": 0.158}, "Li": {"a": 0.162, "b": 0.173, "c": 0.149}, "Cl": {"a": 0.17, "b": 0.185, "c": 0.154}}}, "structure": {"cell": {"a": 7.164, "b": 13.422, "c": 9.691, "beta": 97.26}, "sites": [["Cs", "8f", 0.2216, 0.0983, 0.4364], ["Li", "8f", 0.2409, 0.1974, 0.8665], ["Cl", "4e", 0, 0.3168, 0.25], ["Cl", "4e", 0, 0.8969, 0.25], ["Cl", "8f", 0.2004, 0.3677, 0.9081]], "relaxed_in": "r²SCAN+rVV10", "starting_structure": "a calculated one from the Materials Project"}, "ground_state": {"method": "r²SCAN+rVV10", "program": "dft", "energy_above_hull_meV_per_atom": 2, "magnetic_order": "none"}, "notes_on_the_results": {"notes": ["The zone's boundary is listed only where a wave doubles the cell. The softest mode there has 66% of its kinetic energy on Cs and 31% on Cl."]}, "run_times": {"this_property": ["r²SCAN+rVV10 single point, 27 runs (16 atoms, 24 k-points): 16 to 28 s each on 4 vCPUs (AMD EPYC), summing to 10 min.", "r²SCAN+rVV10 single point, 85 runs (32 atoms, 12 k-points): 9 to 21 s each on 16 vCPUs, summing to 19 min.", "r²SCAN DFPT permittivity and Born charges with their ground state (16 atoms, 24 k-points, further k-points of its own for the field's response): 13 s on 16 vCPUs (AMD EPYC).", "phonopy, phonon spectrum and thermal properties from given force constants (16 atoms): 12 s on 4 vCPUs (Intel Xeon).", "phonopy, phonon density of states from given force constants (16 atoms): 2 s on 4 vCPUs (AMD EPYC).", "phonopy, phonon dispersion from given force constants (16 atoms): 2 s on 4 vCPUs (Intel Xeon).", "Together these used 5.8 vCPU-hours."]}}